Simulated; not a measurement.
{"material": "amorphous Zr₀.₈Ti₀.₂O₂ on GaN", "family": "amorphous insulators on GaN and silicon carbide", "design": {"channel": "GaN", "host": "Zr", "guest": "Ti", "share": 0.2, "nitrogen": 0}, "what": "one periodic stack of amorphous Zr₀.₈Ti₀.₂O₂ and GaN(0001), with two interfaces", "formula": "Ga120Ti7Zr28H18N120O79", "method": "Quenched from the melt with the learned potential PET-MAD, and partly relaxed in r²SCAN with the channel's inner planes held. The barriers use this stack's line-up, HSE06 edges for the channel, and dielectric-dependent PBE0 edges for the vibrating glass. The channel is two mirrored halves, whose backs are capped with hydrogen and face each other across a gap.", "check_against_measurements": {"summary": "Barriers for holes were compared with 18 photoemission values from three groups, mostly of simple oxides on GaN. A change of insulator within one group's values was 0.63 eV off, against 1.03 eV for predicting no change, but among the metal oxides alone it was hardly better than predicting no change. Barriers for electrons failed the same check (1.6 eV off, no better than no change), and oxynitrides, the interface's own dipole and the other properties are unchecked.", "properties": {"barrier for holes": {"bar": "missed, with an error in a change of 0.63 eV, where 0.5 was allowed and predicting no change gives 1.03", "least_change_taken_as_resolved": "0.65 eV"}}, "failed": {"barrier for electrons": "an error in a change of 1.63 eV, against a bar of 0.50 and 1.60 for predicting no change"}}, "known_limit": "Against 12 measured cases on GaN and SiC, ten of this method's conduction edges were within about 0.8 eV, as often high as low. MgO's was about 3 eV too low, and that of an oxide of Al and Ti 1.5 eV too high. So a change in the barrier for electrons between insulators was no better than predicting none.", "caveats": ["By our own rule, a cell is partly crystallised if its cations' strongest Bragg peak is over half a perfect crystal's. Glassy ones have 0.15 to 0.4 of it, and some lie between.", "The hybrid's gaps of these glasses can miss those of real films by about 2 eV either way. Silica's is 9.9 eV against a measured 8.9 (Afanas'ev and Stesmans, 2000), and MgO's barriers on GaN are 2.3 eV for holes and 0.1 for electrons, against a measured 1.2 and 2.8 (Supardan and colleagues, 2019)."], "against_photoemission": "This very pair wasn't compared. In the check's ZrO₂ on GaN, the insulator's conduction edge over the channel's valence edge is 0.32 eV below one group's measured value, and the barrier for holes is 0.75 eV above one group's measured value. This design may miss by another amount.", "quench_ps": 13.8, "partly_crystallised": false, "strongest_bragg_peak_of_the_cations": 0.321, "barriers_ev": {"electrons": 0.884, "holes": 1.244}, "r2scan_gap_at_one_k_point_ev": 2.08, "largest_force_left_ev_angstrom": 0.055, "structure_from_learned_potential": {"lattice_angstrom": [[9.567, 5.524, 0.0], [-9.567, 5.524, 0.0], [0.0, 0.0, 44.508]], "sites_fractional": [["Ga", 0.0068, 0.5036, 0.6297], ["Ga", 0.1724, 0.8342, 0.6288], ["Ga", 0.0115, 0.0025, 0.6299], ["Ga", 0.173, 0.3359, 0.628], ["Ga", 0.3366, 0.6674, 0.63], ["Ga", 0.3404, 0.1678, 0.6296], ["Ga", 0.5036, 0.5051, 0.6291], ["Ga", 0.6736, 0.8334, 0.6315], ["Ga", 0.5076, 0.0007, 0.6311], ["Ga", 0.6709, 0.332, 0.6314], ["Ga", 0.8367, 0.664, 0.631], ["Ga", 0.8414, 0.1668, 0.6304], ["N", 0.1713, 0.6682, 0.615], ["N", 0.3406, 0.0003, 0.6156], ["N", 0.1756, 0.17, 0.6147], ["N", 0.3372, 0.503, 0.6147], ["N", 0.5057, 0.8321, 0.6166], ["N", 0.5061, 0.3374, 0.6167], ["N", 0.6736, 0.669, 0.6158], ["N", 0.8407, 0.9993, 0.6163], ["N", 0.674, 0.168, 0.6163], ["N", 0.8369, 0.4985, 0.6162], ["N", 0.0029, 0.8313, 0.6165], ["N", 0.0041, 0.3357, 0.616], ["Ga", 0.1673, 0.6667, 0.5716], ["Ga", 0.3347, 0.0, 0.572], ["Ga", 0.1679, 0.1669, 0.5715], ["Ga", 0.3339, 0.5007, 0.5715], ["Ga", 0.5009, 0.8331, 0.5726], ["Ga", 0.5011, 0.334, 0.5724], ["Ga", 0.6679, 0.6676, 0.5722], ["Ga", 0.8339, 0.9995, 0.5724], ["Ga", 0.6676, 0.167, 0.5725], ["Ga", 0.8334, 0.4997, 0.5724], ["Ga", 0.9998, 0.8327, 0.5722], ["Ga", 0.9999, 0.3335, 0.572], ["N", 0.0, 0.5, 0.5577], ["N", 0.1667, 0.8333, 0.5577], ["N", 0.0, 0.0, 0.5577], ["N", 0.1667, 0.3333, 0.5577], ["N", 0.3333, 0.6667, 0.5577], ["N", 0.3333, 0.1667, 0.5577], ["N", 0.5, 0.5, 0.5577], ["N", 0.6667, 0.8333, 0.5577], ["N", 0.5, 0.0, 0.5577], ["N", 0.6667, 0.3333, 0.5577], ["N", 0.8333, 0.6667, 0.5577], ["N", 0.8333, 0.1667, 0.5577], ["Ga", 0.0, 0.5, 0.5137], ["Ga", 0.1667, 0.8333, 0.5137], ["Ga", 0.0, 0.0, 0.5137], ["Ga", 0.1667, 0.3333, 0.5137], ["Ga", 0.3333, 0.6667, 0.5137], ["Ga", 0.3333, 0.1667, 0.5137], ["Ga", 0.5, 0.5, 0.5137], ["Ga", 0.6667, 0.8333, 0.5137], ["Ga", 0.5, 0.0, 0.5137], ["Ga", 0.6667, 0.3333, 0.5137], ["Ga", 0.8333, 0.6667, 0.5137], ["Ga", 0.8333, 0.1667, 0.5137], ["N", 0.1667, 0.6667, 0.4993], ["N", 0.3333, 1.0, 0.4993], ["N", 0.1667, 0.1667, 0.4993], ["N", 0.3333, 0.5, 0.4993], ["N", 0.5, 0.8333, 0.4993], ["N", 0.5, 0.3333, 0.4993], ["N", 0.6667, 0.6667, 0.4993], ["N", 0.8333, 1.0, 0.4993], ["N", 0.6667, 0.1667, 0.4993], ["N", 0.8333, 0.5, 0.4993], ["N", 0.0, 0.8333, 0.4993], ["N", 1.0, 0.3333, 0.4993], ["Ga", 0.1667, 0.6667, 0.4553], ["Ga", 0.3333, 1.0, 0.4553], ["Ga", 0.1667, 0.1667, 0.4553], ["Ga", 0.3333, 0.5, 0.4553], ["Ga", 0.5, 0.8333, 0.4553], ["Ga", 0.5, 0.3333, 0.4553], ["Ga", 0.6667, 0.6667, 0.4553], ["Ga", 0.8333, 1.0, 0.4553], ["Ga", 0.6667, 0.1667, 0.4553], ["Ga", 0.8333, 0.5, 0.4553], ["Ga", 0.0, 0.8333, 0.4553], ["Ga", 1.0, 0.3333, 0.4553], ["N", 0.0, 0.5, 0.441], ["N", 0.1667, 0.8333, 0.441], ["N", 0.0, 0.0, 0.441], ["N", 0.1667, 0.3333, 0.441], ["N", 0.3333, 0.6667, 0.441], ["N", 0.3333, 0.1667, 0.441], ["N", 0.5, 0.5, 0.441], ["N", 0.6667, 0.8333, 0.441], ["N", 0.5, 0.0, 0.441], ["N", 0.6667, 0.3333, 0.441], ["N", 0.8333, 0.6667, 0.441], ["N", 0.8333, 0.1667, 0.441], ["Ga", 0.0, 0.5, 0.397], ["Ga", 0.1667, 0.8333, 0.397], ["Ga", 0.0, 0.0, 0.397], ["Ga", 0.1667, 0.3333, 0.397], ["Ga", 0.3333, 0.6667, 0.397], ["Ga", 0.3333, 0.1667, 0.397], ["Ga", 0.5, 0.5, 0.397], ["Ga", 0.6667, 0.8333, 0.397], ["Ga", 0.5, 0.0, 0.397], ["Ga", 0.6667, 0.3333, 0.397], ["Ga", 0.8333, 0.6667, 0.397], ["Ga", 0.8333, 0.1667, 0.397], ["N", 0.1667, 0.6667, 0.3826], ["N", 0.3333, 1.0, 0.3826], ["N", 0.1667, 0.1667, 0.3826], ["N", 0.3333, 0.5, 0.3826], ["N", 0.5, 0.8333, 0.3826], ["N", 0.5, 0.3333, 0.3826], ["N", 0.6667, 0.6667, 0.3826], ["N", 0.8333, 1.0, 0.3826], ["N", 0.6667, 0.1667, 0.3826], ["N", 0.8333, 0.5, 0.3826], ["N", 0.0, 0.8333, 0.3826], ["N", 1.0, 0.3333, 0.3826], ["H", 0.3333, 1.0, 0.3597], ["H", 0.1667, 0.1667, 0.3597], ["H", 0.3333, 0.5, 0.3597], ["H", 0.5, 0.8333, 0.3597], ["H", 0.6667, 0.6667, 0.3597], ["H", 0.6667, 0.1667, 0.3597], ["H", 0.8333, 0.5, 0.3597], ["H", 0.0, 0.8333, 0.3597], ["H", 1.0, 0.3333, 0.3597], ["Ga", 0.9971, 0.4964, 0.0026], ["Ga", 0.1611, 0.8338, 0.0], ["Ga", 0.9946, 0.9984, 0.0006], ["Ga", 0.1628, 0.3312, 0.0008], ["Ga", 0.3268, 0.6656, 0.999], ["Ga", 0.3281, 0.1633, 0.9988], ["Ga", 0.495, 0.4988, 0.9986], ["Ga", 0.6608, 0.8307, 0.9986], ["Ga", 0.4936, 0.998, 0.998], ["Ga", 0.6615, 0.3303, 0.0], ["Ga", 0.8238, 0.6632, 0.0003], ["Ga", 0.8299, 0.1644, 0.9988], ["N", 0.1633, 0.6677, 0.0144], ["N", 0.3289, 0.998, 0.0142], ["N", 0.1641, 0.1653, 0.0146], ["N", 0.3292, 0.5002, 0.0137], ["N", 0.4943, 0.831, 0.0132], ["N", 0.4946, 0.3321, 0.0131], ["N", 0.6582, 0.6647, 0.0148], ["N", 0.8255, 0.9967, 0.0139], ["N", 0.6618, 0.1621, 0.0137], ["N", 0.8293, 0.499, 0.0145], ["N", 0.9931, 0.8301, 0.0139], ["N", 0.996, 0.3289, 0.0153], ["Ga", 0.1672, 0.6674, 0.0583], ["Ga", 0.3334, 1.0, 0.0579], ["Ga", 0.1669, 0.1666, 0.0582], ["Ga", 0.3333, 0.5005, 0.0578], ["Ga", 0.4996, 0.8333, 0.0574], ["Ga", 0.4991, 0.3333, 0.0576], ["Ga", 0.6652, 0.6667, 0.0582], ["Ga", 0.8318, 0.9995, 0.0579], ["Ga", 0.6661, 0.1655, 0.0576], ["Ga", 0.8325, 0.5, 0.0584], ["Ga", 0.9992, 0.8329, 0.0581], ["Ga", 0.9994, 0.332, 0.0587], ["N", 0.0, 0.5, 0.0727], ["N", 0.1667, 0.8333, 0.0727], ["N", 0.0, 0.0, 0.0727], ["N", 0.1667, 0.3333, 0.0727], ["N", 0.3333, 0.6667, 0.0727], ["N", 0.3333, 0.1667, 0.0727], ["N", 0.5, 0.5, 0.0727], ["N", 0.6667, 0.8333, 0.0727], ["N", 0.5, 0.0, 0.0727], ["N", 0.6667, 0.3333, 0.0727], ["N", 0.8333, 0.6667, 0.0727], ["N", 0.8333, 0.1667, 0.0727], ["Ga", 0.0, 0.5, 0.1167], ["Ga", 0.1667, 0.8333, 0.1167], ["Ga", 0.0, 0.0, 0.1167], ["Ga", 0.1667, 0.3333, 0.1167], ["Ga", 0.3333, 0.6667, 0.1167], ["Ga", 0.3333, 0.1667, 0.1167], ["Ga", 0.5, 0.5, 0.1167], ["Ga", 0.6667, 0.8333, 0.1167], ["Ga", 0.5, 0.0, 0.1167], ["Ga", 0.6667, 0.3333, 0.1167], ["Ga", 0.8333, 0.6667, 0.1167], ["Ga", 0.8333, 0.1667, 0.1167], ["N", 0.1667, 0.6667, 0.1311], ["N", 0.3333, 1.0, 0.1311], ["N", 0.1667, 0.1667, 0.1311], ["N", 0.3333, 0.5, 0.1311], ["N", 0.5, 0.8333, 0.1311], ["N", 0.5, 0.3333, 0.1311], ["N", 0.6667, 0.6667, 0.1311], ["N", 0.8333, 1.0, 0.1311], ["N", 0.6667, 0.1667, 0.1311], ["N", 0.8333, 0.5, 0.1311], ["N", 0.0, 0.8333, 0.1311], ["N", 1.0, 0.3333, 0.1311], ["Ga", 0.1667, 0.6667, 0.1751], ["Ga", 0.3333, 1.0, 0.1751], ["Ga", 0.1667, 0.1667, 0.1751], ["Ga", 0.3333, 0.5, 0.1751], ["Ga", 0.5, 0.8333, 0.1751], ["Ga", 0.5, 0.3333, 0.1751], ["Ga", 0.6667, 0.6667, 0.1751], ["Ga", 0.8333, 1.0, 0.1751], ["Ga", 0.6667, 0.1667, 0.1751], ["Ga", 0.8333, 0.5, 0.1751], ["Ga", 0.0, 0.8333, 0.1751], ["Ga", 1.0, 0.3333, 0.1751], ["N", 0.0, 0.5, 0.1894], ["N", 0.1667, 0.8333, 0.1894], ["N", 0.0, 0.0, 0.1894], ["N", 0.1667, 0.3333, 0.1894], ["N", 0.3333, 0.6667, 0.1894], ["N", 0.3333, 0.1667, 0.1894], ["N", 0.5, 0.5, 0.1894], ["N", 0.6667, 0.8333, 0.1894], ["N", 0.5, 0.0, 0.1894], ["N", 0.6667, 0.3333, 0.1894], ["N", 0.8333, 0.6667, 0.1894], ["N", 0.8333, 0.1667, 0.1894], ["Ga", 0.0, 0.5, 0.2334], ["Ga", 0.1667, 0.8333, 0.2334], ["Ga", 0.0, 0.0, 0.2334], ["Ga", 0.1667, 0.3333, 0.2334], ["Ga", 0.3333, 0.6667, 0.2334], ["Ga", 0.3333, 0.1667, 0.2334], ["Ga", 0.5, 0.5, 0.2334], ["Ga", 0.6667, 0.8333, 0.2334], ["Ga", 0.5, 0.0, 0.2334], ["Ga", 0.6667, 0.3333, 0.2334], ["Ga", 0.8333, 0.6667, 0.2334], ["Ga", 0.8333, 0.1667, 0.2334], ["N", 0.1667, 0.6667, 0.2478], ["N", 0.3333, 1.0, 0.2478], ["N", 0.1667, 0.1667, 0.2478], ["N", 0.3333, 0.5, 0.2478], ["N", 0.5, 0.8333, 0.2478], ["N", 0.5, 0.3333, 0.2478], ["N", 0.6667, 0.6667, 0.2478], ["N", 0.8333, 1.0, 0.2478], ["N", 0.6667, 0.1667, 0.2478], ["N", 0.8333, 0.5, 0.2478], ["N", 0.0, 0.8333, 0.2478], ["N", 1.0, 0.3333, 0.2478], ["H", 0.3333, 1.0, 0.2707], ["H", 0.1667, 0.1667, 0.2707], ["H", 0.3333, 0.5, 0.2707], ["H", 0.5, 0.8333, 0.2707], ["H", 0.6667, 0.6667, 0.2707], ["H", 0.6667, 0.1667, 0.2707], ["H", 0.8333, 0.5, 0.2707], ["H", 0.0, 0.8333, 0.2707], ["H", 1.0, 0.3333, 0.2707], ["O", 0.1133, 0.0523, 0.9069], ["Zr", 0.8766, 0.116, 0.8112], ["Zr", 0.0563, 0.7118, 0.7646], ["O", 0.1709, 0.3361, 0.9586], ["Zr", 0.5655, 0.2988, 0.877], ["O", 0.015, 0.5341, 0.6716], ["Zr", 0.2559, 0.9984, 0.9268], ["O", 0.7095, 0.4596, 0.8428], ["O", 0.6964, 0.8358, 0.6739], ["O", 0.7911, 0.7479, 0.9041], ["O", 0.9472, 0.2853, 0.7814], ["O", 0.7741, 0.8934, 0.7861], ["O", 0.0571, 0.8065, 0.8897], ["Ti", 0.7765, 0.2429, 0.7588], ["Zr", 0.4803, 0.844, 0.9272], ["O", 0.0242, 0.0839, 0.7926], ["O", 0.6763, 0.3307, 0.6733], ["O", 0.984, 0.5542, 0.8646], ["Ti", 0.6518, 0.6683, 0.9364], ["O", 0.8799, 0.783, 0.8499], ["O", 0.1784, 0.5664, 0.8382], ["Zr", 0.8418, 0.4819, 0.7005], ["O", 0.3614, 0.8214, 0.8367], ["Ti", 0.9391, 0.9046, 0.8868], ["O", 0.4845, 0.6604, 0.9114], ["O", 0.1882, 0.8359, 0.6708], ["O", 0.105, 0.0468, 0.7239], ["O", 0.4153, 0.1205, 0.725], ["O", 0.1989, 0.3322, 0.8412], ["Zr", 0.0179, 0.1671, 0.9338], ["O", 0.8153, 0.637, 0.6726], ["O", 0.0089, 0.6639, 0.7201], ["Zr", 0.7724, 0.1141, 0.8816], ["O", 0.9491, 0.2867, 0.9043], ["O", 0.2365, 0.0668, 0.8301], ["O", 0.0528, 0.8851, 0.7732], ["O", 0.909, 0.3899, 0.7326], ["O", 0.1788, 0.3407, 0.6693], ["O", 0.4685, 0.8135, 0.7843], ["Ti", 0.3157, 0.661, 0.8108], ["O", 0.5846, 0.9686, 0.8948], ["O", 0.0735, 0.0318, 0.6694], ["Ti", 0.1732, 0.6794, 0.695], ["O", 0.3719, 0.1458, 0.8926], ["O", 0.9135, 0.2485, 0.8464], ["O", 0.7713, 0.7831, 0.7345], ["O", 0.302, 0.6556, 0.9557], ["O", 0.4401, 0.6237, 0.8291], ["O", 0.8792, 0.0782, 0.7265], ["Zr", 0.2231, 0.1884, 0.8692], ["O", 0.8671, 0.0192, 0.9018], ["Zr", 0.0322, 0.9154, 0.82], ["Zr", 0.8347, 0.6025, 0.8789], ["Zr", 0.1105, 0.6548, 0.9326], ["O", 0.6978, 0.0849, 0.7866], ["Zr", 0.4621, 0.9716, 0.7463], ["O", 0.6751, 0.3226, 0.9596], ["O", 0.6865, 0.3174, 0.7751], ["O", 0.4717, 0.973, 0.957], ["O", 0.4201, 0.3123, 0.8479], ["O", 0.7704, 0.6546, 0.9607], ["O", 0.2808, 0.4815, 0.7844], ["O", 0.0083, 0.4895, 0.9612], ["Zr", 0.2326, 0.0031, 0.6994], ["O", 0.4177, 0.0273, 0.7874], ["O", 0.2128, 0.5784, 0.7224], ["O", 0.5626, 0.872, 0.7305], ["Zr", 0.6686, 0.6556, 0.6985], ["Zr", 0.1126, 0.4344, 0.758], ["O", 0.5519, 0.0004, 0.6706], ["Zr", 0.6893, 0.4739, 0.7984], ["Ti", 0.4099, 0.1562, 0.8132], ["Zr", 0.3256, 0.4913, 0.7001], ["O", 0.4994, 0.5444, 0.6695], ["O", 0.6395, 0.4736, 0.8987], ["Zr", 0.0455, 0.1695, 0.6962], ["O", 0.481, 0.5117, 0.9563], ["O", 0.9899, 0.0192, 0.9604], ["Zr", 0.6921, 0.0039, 0.6973], ["O", 0.4567, 0.3134, 0.7922], ["O", 0.3737, 0.1512, 0.6701], ["O", 0.6366, 0.8131, 0.956], ["O", 0.6622, 0.468, 0.7175], ["O", 0.2679, 0.8543, 0.7263], ["O", 0.3136, 0.1327, 0.9581], ["O", 0.7117, 0.9966, 0.841], ["Zr", 0.9349, 0.9636, 0.7541], ["O", 0.1684, 0.6291, 0.7787], ["O", 0.3822, 0.3355, 0.7067], ["Zr", 0.8275, 0.3486, 0.9352], ["Zr", 0.088, 0.4041, 0.8689], ["O", 0.1455, 0.8258, 0.9574], ["Zr", 0.5998, 0.7429, 0.7646], ["Zr", 0.3818, 0.4331, 0.8158], ["O", 0.3045, 0.6502, 0.6715], ["Zr", 0.1665, 0.7344, 0.8611], ["O", 0.8706, 0.5986, 0.7804], ["O", 0.1566, 0.3291, 0.7272], ["O", 0.5888, 0.5808, 0.7891], ["O", 0.871, 0.1507, 0.6714], ["O", 0.7072, 0.2545, 0.8953], ["O", 0.1837, 0.5575, 0.9024], ["Ti", 0.5047, 0.2854, 0.7023], ["O", 0.8576, 0.19, 0.9571], ["O", 0.1075, 0.7855, 0.8227], ["O", 0.206, 0.3281, 0.8989], ["O", 0.5422, 0.149, 0.8377], ["Zr", 0.3146, 0.4991, 0.9301], ["O", 0.9085, 0.5505, 0.9178], ["O", 0.4986, 0.6076, 0.7269], ["Zr", 0.5418, 0.9734, 0.8195], ["O", 0.2915, 0.8302, 0.9077], ["O", 0.6535, 0.1347, 0.728], ["O", 0.017, 0.0449, 0.8533]]}, "structure_after_r2scan": {"lattice_angstrom": [[9.567, 5.524, 0.0], [-9.567, 5.524, 0.0], [0.0, 0.0, 44.508]], "sites_fractional": [["Ga", 0.0074, 0.5049, 0.63], ["Ga", 0.1736, 0.8358, 0.629], ["Ga", 0.0118, 0.0034, 0.6302], ["Ga", 0.1739, 0.3367, 0.6283], ["Ga", 0.3371, 0.6684, 0.6303], ["Ga", 0.3412, 0.1693, 0.6297], ["Ga", 0.5039, 0.5061, 0.6294], ["Ga", 0.6743, 0.8351, 0.6318], ["Ga", 0.5083, 0.002, 0.6315], ["Ga", 0.6713, 0.3332, 0.6314], ["Ga", 0.8373, 0.6655, 0.6312], ["Ga", 0.8424, 0.1684, 0.6306], ["N", 0.172, 0.6695, 0.6152], ["N", 0.3417, 0.0022, 0.6159], ["N", 0.1759, 0.1707, 0.6149], ["N", 0.3378, 0.5041, 0.6149], ["N", 0.5063, 0.8334, 0.6169], ["N", 0.5069, 0.3386, 0.6167], ["N", 0.674, 0.6704, 0.6161], ["N", 0.8415, 0.0006, 0.6165], ["N", 0.6747, 0.1691, 0.6165], ["N", 0.8378, 0.5001, 0.6164], ["N", 0.004, 0.8325, 0.6166], ["N", 0.0054, 0.3372, 0.6161], ["Ga", 0.1674, 0.6668, 0.5717], ["Ga", 0.3349, 0.0004, 0.5721], ["Ga", 0.1679, 0.1671, 0.5716], ["Ga", 0.3339, 0.5009, 0.5716], ["Ga", 0.501, 0.8334, 0.5727], ["Ga", 0.5011, 0.3342, 0.5724], ["Ga", 0.668, 0.6678, 0.5723], ["Ga", 0.8341, 0.9997, 0.5725], ["Ga", 0.6677, 0.1671, 0.5726], ["Ga", 0.8336, 0.4999, 0.5725], ["Ga", 0.9999, 0.8329, 0.5723], ["Ga", 0.0002, 0.3338, 0.5721], ["N", 0.0, 0.5, 0.5577], ["N", 0.1667, 0.8333, 0.5577], ["N", 0.0, 0.0, 0.5577], ["N", 0.1667, 0.3333, 0.5577], ["N", 0.3333, 0.6667, 0.5577], ["N", 0.3333, 0.1667, 0.5577], ["N", 0.5, 0.5, 0.5577], ["N", 0.6667, 0.8333, 0.5577], ["N", 0.5, 0.0, 0.5577], ["N", 0.6667, 0.3333, 0.5577], ["N", 0.8333, 0.6667, 0.5577], ["N", 0.8333, 0.1667, 0.5577], ["Ga", 0.0, 0.5, 0.5137], ["Ga", 0.1667, 0.8333, 0.5137], ["Ga", 0.0, 0.0, 0.5137], ["Ga", 0.1667, 0.3333, 0.5137], ["Ga", 0.3333, 0.6667, 0.5137], ["Ga", 0.3333, 0.1667, 0.5137], ["Ga", 0.5, 0.5, 0.5137], ["Ga", 0.6667, 0.8333, 0.5137], ["Ga", 0.5, 0.0, 0.5137], ["Ga", 0.6667, 0.3333, 0.5137], ["Ga", 0.8333, 0.6667, 0.5137], ["Ga", 0.8333, 0.1667, 0.5137], ["N", 0.1667, 0.6667, 0.4993], ["N", 0.3333, 1.0, 0.4993], ["N", 0.1667, 0.1667, 0.4993], ["N", 0.3333, 0.5, 0.4993], ["N", 0.5, 0.8333, 0.4993], ["N", 0.5, 0.3333, 0.4993], ["N", 0.6667, 0.6667, 0.4993], ["N", 0.8333, 1.0, 0.4993], ["N", 0.6667, 0.1667, 0.4993], ["N", 0.8333, 0.5, 0.4993], ["N", 0.0, 0.8333, 0.4993], ["N", 1.0, 0.3333, 0.4993], ["Ga", 0.1667, 0.6667, 0.4553], ["Ga", 0.3333, 1.0, 0.4553], ["Ga", 0.1667, 0.1667, 0.4553], ["Ga", 0.3333, 0.5, 0.4553], ["Ga", 0.5, 0.8333, 0.4553], ["Ga", 0.5, 0.3333, 0.4553], ["Ga", 0.6667, 0.6667, 0.4553], ["Ga", 0.8333, 1.0, 0.4553], ["Ga", 0.6667, 0.1667, 0.4553], ["Ga", 0.8333, 0.5, 0.4553], ["Ga", 0.0, 0.8333, 0.4553], ["Ga", 1.0, 0.3333, 0.4553], ["N", 0.0, 0.5, 0.441], ["N", 0.1667, 0.8333, 0.441], ["N", 0.0, 0.0, 0.441], ["N", 0.1667, 0.3333, 0.441], ["N", 0.3333, 0.6667, 0.441], ["N", 0.3333, 0.1667, 0.441], ["N", 0.5, 0.5, 0.441], ["N", 0.6667, 0.8333, 0.441], ["N", 0.5, 0.0, 0.441], ["N", 0.6667, 0.3333, 0.441], ["N", 0.8333, 0.6667, 0.441], ["N", 0.8333, 0.1667, 0.441], ["Ga", 0.0, 0.5, 0.397], ["Ga", 0.1667, 0.8333, 0.397], ["Ga", 0.0, 0.0, 0.397], ["Ga", 0.1667, 0.3333, 0.397], ["Ga", 0.3333, 0.6667, 0.397], ["Ga", 0.3333, 0.1667, 0.397], ["Ga", 0.5, 0.5, 0.397], ["Ga", 0.6667, 0.8333, 0.397], ["Ga", 0.5, 0.0, 0.397], ["Ga", 0.6667, 0.3333, 0.397], ["Ga", 0.8333, 0.6667, 0.397], ["Ga", 0.8333, 0.1667, 0.397], ["N", 0.1667, 0.6667, 0.3826], ["N", 0.3333, 1.0, 0.3826], ["N", 0.1667, 0.1667, 0.3826], ["N", 0.3333, 0.5, 0.3826], ["N", 0.5, 0.8333, 0.3826], ["N", 0.5, 0.3333, 0.3826], ["N", 0.6667, 0.6667, 0.3826], ["N", 0.8333, 1.0, 0.3826], ["N", 0.6667, 0.1667, 0.3826], ["N", 0.8333, 0.5, 0.3826], ["N", 0.0, 0.8333, 0.3826], ["N", 1.0, 0.3333, 0.3826], ["H", 0.3333, 1.0, 0.3597], ["H", 0.1667, 0.1667, 0.3597], ["H", 0.3333, 0.5, 0.3597], ["H", 0.5, 0.8333, 0.3597], ["H", 0.6667, 0.6667, 0.3597], ["H", 0.6667, 0.1667, 0.3597], ["H", 0.8333, 0.5, 0.3597], ["H", 0.0, 0.8333, 0.3597], ["H", 1.0, 0.3333, 0.3597], ["Ga", 0.9961, 0.497, 0.0024], ["Ga", 0.1599, 0.8335, 0.0002], ["Ga", 0.9939, 0.9991, 0.0011], ["Ga", 0.1617, 0.3313, 0.0013], ["Ga", 0.3254, 0.6651, 0.9991], ["Ga", 0.3275, 0.1638, 0.9999], ["Ga", 0.4935, 0.4986, 0.9988], ["Ga", 0.6593, 0.8303, 0.9988], ["Ga", 0.4917, 0.9977, 0.9981], ["Ga", 0.6607, 0.3301, 0.0004], ["Ga", 0.822, 0.663, 0.0005], ["Ga", 0.8291, 0.1648, 0.9992], ["N", 0.1623, 0.6677, 0.0144], ["N", 0.3276, 0.9975, 0.0145], ["N", 0.1633, 0.1657, 0.0151], ["N", 0.3282, 0.5004, 0.014], ["N", 0.493, 0.8311, 0.0132], ["N", 0.4944, 0.3328, 0.0135], ["N", 0.6567, 0.6648, 0.0151], ["N", 0.8242, 0.9965, 0.0141], ["N", 0.6605, 0.1614, 0.0138], ["N", 0.8285, 0.4992, 0.0146], ["N", 0.992, 0.8301, 0.014], ["N", 0.9951, 0.3298, 0.0154], ["Ga", 0.1669, 0.6674, 0.0583], ["Ga", 0.3332, 0.9998, 0.0581], ["Ga", 0.1667, 0.1667, 0.0585], ["Ga", 0.3332, 0.5006, 0.058], ["Ga", 0.4993, 0.8333, 0.0574], ["Ga", 0.4992, 0.3336, 0.0578], ["Ga", 0.665, 0.6667, 0.0583], ["Ga", 0.8315, 0.9994, 0.058], ["Ga", 0.6658, 0.1653, 0.0577], ["Ga", 0.8325, 0.5001, 0.0584], ["Ga", 0.999, 0.8328, 0.0581], ["Ga", 0.9993, 0.3323, 0.0587], ["N", 0.0, 0.5, 0.0727], ["N", 0.1667, 0.8333, 0.0727], ["N", 0.0, 0.0, 0.0727], ["N", 0.1667, 0.3333, 0.0727], ["N", 0.3333, 0.6667, 0.0727], ["N", 0.3333, 0.1667, 0.0727], ["N", 0.5, 0.5, 0.0727], ["N", 0.6667, 0.8333, 0.0727], ["N", 0.5, 0.0, 0.0727], ["N", 0.6667, 0.3333, 0.0727], ["N", 0.8333, 0.6667, 0.0727], ["N", 0.8333, 0.1667, 0.0727], ["Ga", 0.0, 0.5, 0.1167], ["Ga", 0.1667, 0.8333, 0.1167], ["Ga", 0.0, 0.0, 0.1167], ["Ga", 0.1667, 0.3333, 0.1167], ["Ga", 0.3333, 0.6667, 0.1167], ["Ga", 0.3333, 0.1667, 0.1167], ["Ga", 0.5, 0.5, 0.1167], ["Ga", 0.6667, 0.8333, 0.1167], ["Ga", 0.5, 0.0, 0.1167], ["Ga", 0.6667, 0.3333, 0.1167], ["Ga", 0.8333, 0.6667, 0.1167], ["Ga", 0.8333, 0.1667, 0.1167], ["N", 0.1667, 0.6667, 0.1311], ["N", 0.3333, 1.0, 0.1311], ["N", 0.1667, 0.1667, 0.1311], ["N", 0.3333, 0.5, 0.1311], ["N", 0.5, 0.8333, 0.1311], ["N", 0.5, 0.3333, 0.1311], ["N", 0.6667, 0.6667, 0.1311], ["N", 0.8333, 1.0, 0.1311], ["N", 0.6667, 0.1667, 0.1311], ["N", 0.8333, 0.5, 0.1311], ["N", 0.0, 0.8333, 0.1311], ["N", 1.0, 0.3333, 0.1311], ["Ga", 0.1667, 0.6667, 0.1751], ["Ga", 0.3333, 1.0, 0.1751], ["Ga", 0.1667, 0.1667, 0.1751], ["Ga", 0.3333, 0.5, 0.1751], ["Ga", 0.5, 0.8333, 0.1751], ["Ga", 0.5, 0.3333, 0.1751], ["Ga", 0.6667, 0.6667, 0.1751], ["Ga", 0.8333, 1.0, 0.1751], ["Ga", 0.6667, 0.1667, 0.1751], ["Ga", 0.8333, 0.5, 0.1751], ["Ga", 0.0, 0.8333, 0.1751], ["Ga", 1.0, 0.3333, 0.1751], ["N", 0.0, 0.5, 0.1894], ["N", 0.1667, 0.8333, 0.1894], ["N", 0.0, 0.0, 0.1894], ["N", 0.1667, 0.3333, 0.1894], ["N", 0.3333, 0.6667, 0.1894], ["N", 0.3333, 0.1667, 0.1894], ["N", 0.5, 0.5, 0.1894], ["N", 0.6667, 0.8333, 0.1894], ["N", 0.5, 0.0, 0.1894], ["N", 0.6667, 0.3333, 0.1894], ["N", 0.8333, 0.6667, 0.1894], ["N", 0.8333, 0.1667, 0.1894], ["Ga", 0.0, 0.5, 0.2334], ["Ga", 0.1667, 0.8333, 0.2334], ["Ga", 0.0, 0.0, 0.2334], ["Ga", 0.1667, 0.3333, 0.2334], ["Ga", 0.3333, 0.6667, 0.2334], ["Ga", 0.3333, 0.1667, 0.2334], ["Ga", 0.5, 0.5, 0.2334], ["Ga", 0.6667, 0.8333, 0.2334], ["Ga", 0.5, 0.0, 0.2334], ["Ga", 0.6667, 0.3333, 0.2334], ["Ga", 0.8333, 0.6667, 0.2334], ["Ga", 0.8333, 0.1667, 0.2334], ["N", 0.1667, 0.6667, 0.2478], ["N", 0.3333, 1.0, 0.2478], ["N", 0.1667, 0.1667, 0.2478], ["N", 0.3333, 0.5, 0.2478], ["N", 0.5, 0.8333, 0.2478], ["N", 0.5, 0.3333, 0.2478], ["N", 0.6667, 0.6667, 0.2478], ["N", 0.8333, 1.0, 0.2478], ["N", 0.6667, 0.1667, 0.2478], ["N", 0.8333, 0.5, 0.2478], ["N", 0.0, 0.8333, 0.2478], ["N", 1.0, 0.3333, 0.2478], ["H", 0.3333, 1.0, 0.2707], ["H", 0.1667, 0.1667, 0.2707], ["H", 0.3333, 0.5, 0.2707], ["H", 0.5, 0.8333, 0.2707], ["H", 0.6667, 0.6667, 0.2707], ["H", 0.6667, 0.1667, 0.2707], ["H", 0.8333, 0.5, 0.2707], ["H", 0.0, 0.8333, 0.2707], ["H", 1.0, 0.3333, 0.2707], ["O", 0.1145, 0.0444, 0.9079], ["Zr", 0.868, 0.1147, 0.8104], ["Zr", 0.0539, 0.7141, 0.7635], ["O", 0.1672, 0.3364, 0.9595], ["Zr", 0.5643, 0.3007, 0.8766], ["O", 0.0154, 0.5347, 0.6719], ["Zr", 0.2671, 0.0037, 0.9282], ["O", 0.7077, 0.4628, 0.8425], ["O", 0.6943, 0.8386, 0.6743], ["O", 0.7902, 0.7476, 0.9051], ["O", 0.9428, 0.2858, 0.7814], ["O", 0.7697, 0.9003, 0.7855], ["O", 0.05, 0.7891, 0.8917], ["Ti", 0.7736, 0.2482, 0.759], ["Zr", 0.4756, 0.8384, 0.9279], ["O", 0.0182, 0.0818, 0.7937], ["O", 0.6756, 0.3354, 0.6732], ["O", 0.9808, 0.5454, 0.8655], ["Ti", 0.6475, 0.6641, 0.9364], ["O", 0.881, 0.7842, 0.8513], ["O", 0.1781, 0.5678, 0.839], ["Zr", 0.8412, 0.4855, 0.7002], ["O", 0.3586, 0.8216, 0.8374], ["Ti", 0.9395, 0.9031, 0.8881], ["O", 0.4805, 0.6564, 0.9121], ["O", 0.191, 0.8395, 0.6709], ["O", 0.1069, 0.0515, 0.7247], ["O", 0.4147, 0.1228, 0.7248], ["O", 0.197, 0.3341, 0.843], ["Zr", 0.0153, 0.1668, 0.9341], ["O", 0.8161, 0.6415, 0.6729], ["O", 0.0082, 0.6681, 0.7192], ["Zr", 0.7687, 0.1107, 0.8817], ["O", 0.9429, 0.284, 0.9047], ["O", 0.2361, 0.07, 0.8308], ["O", 0.0506, 0.8858, 0.7741], ["O", 0.9086, 0.3985, 0.7337], ["O", 0.1807, 0.3414, 0.6696], ["O", 0.4639, 0.813, 0.7846], ["Ti", 0.3111, 0.6608, 0.8106], ["O", 0.5856, 0.965, 0.8964], ["O", 0.069, 0.0302, 0.6701], ["Ti", 0.1745, 0.6822, 0.6949], ["O", 0.3745, 0.1508, 0.8939], ["O", 0.9091, 0.2444, 0.8465], ["O", 0.7713, 0.7839, 0.735], ["O", 0.3013, 0.6554, 0.9562], ["O", 0.4358, 0.6252, 0.8296], ["O", 0.8797, 0.0801, 0.7267], ["Zr", 0.2218, 0.1885, 0.8704], ["O", 0.868, 0.0192, 0.9022], ["Zr", 0.0325, 0.9172, 0.8209], ["Zr", 0.8339, 0.6016, 0.879], ["Zr", 0.1023, 0.657, 0.9316], ["O", 0.6902, 0.0888, 0.7865], ["Zr", 0.4612, 0.9774, 0.7462], ["O", 0.6728, 0.32, 0.9602], ["O", 0.683, 0.3215, 0.7756], ["O", 0.4638, 0.9712, 0.957], ["O", 0.417, 0.3155, 0.849], ["O", 0.7661, 0.6524, 0.9611], ["O", 0.2715, 0.4794, 0.7857], ["O", 0.0046, 0.4931, 0.9611], ["Zr", 0.2306, 0.0055, 0.6994], ["O", 0.4125, 0.0285, 0.7874], ["O", 0.2135, 0.5829, 0.7229], ["O", 0.5637, 0.8795, 0.7311], ["Zr", 0.6686, 0.6597, 0.6985], ["Zr", 0.1077, 0.4361, 0.758], ["O", 0.5491, 0.0034, 0.6713], ["Zr", 0.6872, 0.4805, 0.7982], ["Ti", 0.407, 0.1591, 0.813], ["Zr", 0.3245, 0.4937, 0.7004], ["O", 0.4989, 0.5421, 0.6699], ["O", 0.6381, 0.4742, 0.899], ["Zr", 0.0454, 0.1717, 0.6965], ["O", 0.4767, 0.5091, 0.9569], ["O", 0.9909, 0.0226, 0.9612], ["Zr", 0.6921, 0.009, 0.6974], ["O", 0.4542, 0.3194, 0.793], ["O", 0.3698, 0.1583, 0.6706], ["O", 0.632, 0.8098, 0.9565], ["O", 0.6632, 0.4721, 0.7178], ["O", 0.2655, 0.8567, 0.7268], ["O", 0.314, 0.1359, 0.9593], ["O", 0.7038, 0.9962, 0.8408], ["Zr", 0.9345, 0.965, 0.7544], ["O", 0.16, 0.6279, 0.7794], ["O", 0.3833, 0.3406, 0.7094], ["Zr", 0.8234, 0.3466, 0.9352], ["Zr", 0.0788, 0.4027, 0.869], ["O", 0.1464, 0.8267, 0.9578], ["Zr", 0.5972, 0.7466, 0.7644], ["Zr", 0.3768, 0.4348, 0.8167], ["O", 0.3052, 0.6518, 0.6717], ["Zr", 0.1664, 0.7313, 0.8619], ["O", 0.8698, 0.6047, 0.7805], ["O", 0.1544, 0.3328, 0.7273], ["O", 0.5861, 0.5872, 0.7896], ["O", 0.8708, 0.1544, 0.6717], ["O", 0.7008, 0.2496, 0.8954], ["O", 0.1777, 0.5539, 0.9035], ["Ti", 0.5039, 0.2902, 0.7024], ["O", 0.8572, 0.1909, 0.9577], ["O", 0.1059, 0.7872, 0.8248], ["O", 0.1975, 0.3205, 0.9007], ["O", 0.5354, 0.1481, 0.838], ["Zr", 0.3084, 0.4956, 0.9306], ["O", 0.8981, 0.5466, 0.9187], ["O", 0.4978, 0.6139, 0.7267], ["Zr", 0.5348, 0.9735, 0.8194], ["O", 0.2902, 0.8286, 0.9077], ["O", 0.6553, 0.1417, 0.7277], ["O", 0.0187, 0.0438, 0.8549]]}, "definitions": "The barrier for holes is the channel's valence edge less the insulator's, and that for electrons is the insulator's conduction edge less the channel's. By our own rule, the glass's valence edge passes over one filled level for every 20 anions, which in oxides usually puts it 0.2 to 0.7 eV under the highest, and with nitrogen can put it further. Its conduction edge passes over up to as many empty levels that are spread over fewer than ten atoms.", "run_times": ["r²SCAN and HSE06 on the channel's crystal (4 atoms): 11 s on 16 vCPUs (Intel Xeon).", "melt, quench and vibrations of the glass with PET-MAD, 6 runs (105 atoms): 2,358 to 2,592 s each on 4 vCPUs (AMD EPYC).", "r²SCAN relaxation of the glass in the DFT code, 6 runs (105 atoms): 241 to 847 s each on 16 vCPUs (AMD EPYC, Intel Xeon).", "levels of the glass in the DFT code, once with HSE06 and twice with dielectric-dependent PBE0, 6 runs (105 atoms): 270 to 961 s each on 16 vCPUs (AMD EPYC, Intel Xeon).", "melt and quench of the insulator on the channel with PET-MAD, 10 runs (282 atoms): 714 to 2,606 s each on 16 vCPUs (AMD EPYC, Intel Xeon).", "r²SCAN relaxation of the stack in the DFT code, 10 runs (372 atoms): 401 to 894 s each on 16 vCPUs (AMD EPYC, Intel Xeon)."]}